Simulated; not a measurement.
{"material": "amorphous Ge₂₉Te₇₁", "family": "infrared chalcogenide glasses", "design": {"base": "Te", "second": "Ge", "second_percent": 29, "third": null, "third_percent": 0, "fourth": null, "fourth_percent": 0}, "nominal_atomic_percent": {"Ge": 29.0, "Te": 71.0}, "method": "One cell of this glass, which learned potentials quenched from the melt and DFT then relaxed. One cell's values scatter about the glass's. The melts were cooled under a load, which was chosen to bring six trial glasses near their measured densities. So fast a quench leaves more disorder than a real glass has, and the composition may really crystallise or unmix. VASP then calculated the cells in r²SCAN+rVV10 at one k-point, without spin. A learned potential proposes how the ions follow a strain or a field, and directions in which it slides are pinned. That can leave one cell's modulus a fifth too high. The moduli are Voigt's averages, an upper bound. Neighbours are counted within 0.4 Å of the sum of their covalent radii but not across four-membered rings, and their means are over the atoms. The mean bond length averages each kind of bond's median. The formation energy is from the elements' crystals and molecules, with no correction. The electrons' responses are plain r²SCAN's. The spectrum is of independent electrons on a finer mesh, with the empty bands raised by HSE06's shift. Tauc's line is fitted where α is 100,000 to 400,000 per cm. The index is at 1550 nm, from that spectrum alone. The index leaves out the defects' absorption, below the Tauc gap or under 0.25 eV in r²SCAN. A nearly gapless cell's index can be a fifth from the others'.", "check_against_measurements": {"summary": "Against measurements on chalcogenide films and glasses, this method's mean error, and its root-mean-square error in a change, were: density 3% low and 4% (32 cases, and 1 with no value); Young's modulus 14% low and 20% (32 cases); index 7% high and 11% (18 cases); dielectric constant κ 4% high and 24% (8 cases, and 2 with no value); Tauc gap 22% low and 29% (27 cases). Over amorphous materials of all sorts, they were 1% high and 2% for 50 bond lengths, and 1% high and 13% for 53 coordination numbers. Between like materials the Tauc gap did no better than predicting no change. There were too few cases to judge dielectric constant κ. No formation energy or thermal conductivity was compared.", "properties": {"density": {"bar": "met", "least_change_taken_as_resolved": "10%"}, "Young's modulus": {"bar": "missed, with an error in a change of 20%, against a bar of 13% and 44% for predicting no change", "least_change_taken_as_resolved": "22%"}, "refractive index": {"bar": "missed, with an error in a change of 11%, against a bar of 3.5% and 22% for predicting no change", "least_change_taken_as_resolved": "13%"}, "mean bond length": {"bar": "missed, with an error in a change of 2.7% among films, against a bar of 2% and 22% for predicting no change", "least_change_taken_as_resolved": "4%"}, "mean coordination number": {"bar": "missed, with an error in a change of 13% (15% among films), against a bar of 10% and 69% for predicting no change", "least_change_taken_as_resolved": "17%"}}, "failed": {"Tauc gap, between like materials": "an error in a change of 29%, against a bar of 9% and 24% for predicting no change"}}, "atoms_in_the_cell": {"Ge": 29, "Te": 71}, "density_g_per_cm3": 5.428, "youngs_modulus_gpa": 22.201, "mean_coordination": 2.74, "mean_bond_length_angstrom": 2.705, "formation_energy_ev_per_atom": 0.065, "refractive_index": 4.601, "tauc_gap_ev": 0.341, "bulk_modulus_gpa": 16.347, "shear_modulus_gpa": 8.715, "hse06_gap_between_levels_at_gamma_ev": 0.478, "failures": ["It gave no response to a field. Its gap in r²SCAN is under 0.25 eV, which is too narrow for a finite field."], "structure_from_the_learned_potential": {"cubic_cell_side_angstrom": 14.918, "positions_angstrom": {"Ge": [[1.959, 1.689, 3.782], [6.136, 14.416, 12.012], [6.322, 3.187, 12.046], [13.483, 10.653, 5.512], [0.99, 14.08, 12.051], [1.165, 12.606, 8.897], [13.966, 8.204, 9.669], [7.451, 13.375, 1.687], [0.392, 0.62, 0.316], [7.778, 1.655, 2.506], [1.509, 13.454, 4.92], [4.492, 7.216, 4.014], [9.935, 10.309, 1.036], [12.15, 9.496, 3.532], [6.473, 5.333, 14.74], [14.647, 12.047, 0.207], [10.004, 11.223, 7.04], [12.966, 7.141, 13.212], [12.901, 13.946, 8.176], [5.287, 0.738, 9.091], [10.482, 2.948, 6.584], [13.408, 5.745, 2.745], [1.982, 6.59, 7.355], [0.022, 10.357, 11.659], [0.18, 7.459, 14.53], [8.126, 11.966, 12.573], [8.84, 0.837, 9.8], [6.84, 1.866, 6.446], [2.964, 7.055, 11.552]], "Te": [[11.368, 2.983, 4.122], [8.171, 5.253, 1.859], [5.47, 9.485, 9.782], [9.183, 0.648, 6.84], [3.015, 9.425, 3.766], [13.152, 4.207, 0.636], [9.687, 10.47, 3.599], [6.71, 2.951, 8.895], [6.981, 7.77, 3.52], [4.872, 8.667, 12.41], [4.08, 10.698, 1.548], [7.881, 5.393, 12.586], [11.052, 14.078, 10.289], [7.133, 3.433, 4.351], [4.938, 3.283, 14.417], [0.372, 7.449, 2.235], [14.374, 1.622, 12.955], [7.593, 7.874, 6.518], [11.94, 0.695, 13.977], [7.68, 12.291, 6.247], [3.918, 0.787, 11.35], [8.124, 1.078, 12.676], [4.499, 6.611, 6.608], [2.367, 3.341, 9.932], [4.926, 7.33, 0.41], [6.261, 11.531, 3.067], [4.351, 5.233, 10.261], [1.843, 8.286, 9.389], [13.129, 14.443, 1.358], [13.679, 12.562, 12.578], [5.957, 10.139, 6.564], [3.432, 14.456, 3.424], [1.345, 9.754, 14.089], [5.988, 0.487, 0.945], [2.747, 12.229, 6.891], [10.947, 8.665, 9.788], [0.448, 7.908, 5.688], [12.528, 9.899, 0.88], [11.065, 8.765, 6.772], [12.593, 2.275, 7.997], [9.04, 14.5, 3.42], [9.903, 11.489, 9.666], [8.102, 9.284, 12.659], [0.461, 0.136, 9.361], [9.415, 12.693, 14.88], [0.079, 0.708, 5.305], [11.877, 9.37, 12.542], [7.876, 8.786, 0.423], [13.922, 3.974, 4.657], [7.374, 7.506, 9.43], [13.838, 11.339, 8.73], [2.927, 3.806, 4.924], [2.439, 11.761, 10.991], [5.63, 12.395, 13.52], [13.838, 5.837, 11.113], [6.795, 13.559, 9.613], [1.256, 2.736, 1.487], [4.713, 0.311, 6.578], [11.359, 2.277, 10.462], [0.631, 4.405, 7.972], [13.288, 6.74, 7.337], [1.752, 5.67, 13.426], [11.295, 6.979, 3.588], [9.186, 5.032, 7.425], [0.128, 11.795, 3.493], [11.163, 5.7, 14.364], [3.774, 5.189, 2.54], [11.662, 12.808, 5.758], [9.349, 2.912, 0.875], [2.131, 13.726, 14.738], [11.292, 5.659, 9.59]]}}, "structure_relaxed_by_dft": {"cubic_cell_side_angstrom": 15.06, "positions_angstrom": {"Ge": [[2.081, 1.644, 3.812], [6.081, 14.598, 12.138], [6.346, 3.142, 12.194], [13.394, 10.839, 5.64], [1.05, 14.219, 12.289], [1.242, 12.813, 9.021], [14.003, 8.321, 9.762], [7.411, 13.483, 1.823], [0.397, 0.449, 0.435], [7.821, 1.652, 2.576], [1.574, 13.638, 5.128], [4.257, 7.318, 4.073], [10.175, 10.642, 1.018], [12.607, 9.527, 3.285], [6.523, 5.313, 14.907], [14.851, 12.066, 0.2], [9.943, 11.233, 7.207], [13.023, 7.209, 13.256], [13.028, 14.148, 8.189], [5.311, 0.849, 9.196], [10.689, 2.941, 6.602], [13.481, 5.785, 2.752], [1.961, 6.858, 7.309], [0.237, 10.431, 11.809], [0.129, 7.493, 14.567], [8.119, 12.202, 12.731], [8.87, 0.755, 9.869], [7.009, 2.043, 6.6], [2.999, 7.162, 11.788]], "Te": [[11.587, 2.955, 4.128], [8.334, 5.167, 1.788], [5.848, 9.421, 9.954], [9.335, 0.695, 6.929], [2.909, 9.609, 3.648], [13.171, 4.223, 0.668], [10.123, 10.651, 3.578], [6.821, 3.037, 9.147], [6.691, 7.755, 3.294], [5.084, 8.639, 12.679], [4.31, 10.732, 1.555], [7.85, 5.334, 12.702], [11.221, 14.185, 10.353], [7.399, 3.571, 4.413], [4.902, 3.292, 14.558], [0.251, 7.543, 2.146], [14.448, 1.455, 13.241], [7.577, 8.055, 6.059], [11.996, 0.484, 14.244], [7.701, 12.319, 6.294], [3.905, 0.897, 11.474], [8.137, 1.055, 12.806], [4.508, 6.843, 6.697], [2.319, 3.531, 9.867], [5.228, 7.5, 0.527], [6.371, 11.563, 3.256], [4.307, 5.33, 10.394], [1.734, 8.33, 9.514], [13.251, 14.324, 1.428], [13.912, 12.593, 12.716], [5.969, 10.155, 6.674], [3.477, 14.481, 3.535], [1.446, 9.733, 14.163], [5.974, 0.483, 1.029], [2.885, 12.447, 7.067], [10.816, 8.724, 9.836], [0.381, 8.16, 5.692], [12.683, 10.082, 0.577], [11.012, 8.76, 6.721], [12.776, 2.503, 8.166], [9.016, 14.612, 3.545], [9.786, 11.429, 9.831], [8.097, 9.46, 12.852], [0.385, 0.123, 9.581], [9.4, 12.978, 15.06], [0.303, 0.82, 5.575], [11.768, 9.393, 12.596], [8.283, 8.965, 0.471], [14.1, 4.039, 4.674], [7.844, 7.691, 9.486], [14.052, 11.558, 8.431], [3.337, 3.607, 4.95], [2.51, 11.913, 11.112], [5.608, 12.555, 13.655], [13.88, 5.948, 11.121], [6.703, 13.693, 9.745], [1.264, 2.629, 1.532], [4.866, 0.496, 6.648], [11.542, 1.994, 10.588], [0.708, 4.595, 7.78], [13.275, 6.881, 7.431], [1.724, 5.674, 13.569], [11.406, 7.151, 3.512], [9.336, 5.061, 7.27], [15.043, 12.068, 3.805], [11.258, 5.782, 14.514], [3.666, 5.171, 2.646], [11.577, 12.898, 5.977], [9.501, 2.795, 0.948], [2.185, 13.731, 14.959], [11.325, 5.682, 9.34]]}}, "run_times": ["melt and quench on a learned NEP in LAMMPS, and an anneal on PET-MAD-S 1.6, 6 runs (100 atoms): 954 to 1,323 s each on 4 vCPUs (AMD EPYC).", "r²SCAN+rVV10 relaxation in VASP, 6 runs (100 atoms): 780 to 1,800 s each on 16 vCPUs (AMD EPYC, Intel Xeon).", "r²SCAN response to a field in VASP, with no result, 2 runs: 62 to 106 s each on 16 vCPUs (Intel Xeon).", "r²SCAN+rVV10 elastic constants in VASP, 6 runs (100 atoms): 850 to 1,568 s each on 16 vCPUs (AMD EPYC, Intel Xeon).", "HSE06 levels in VASP, 4 runs (100 atoms): 187 to 1,286 s each on 16 vCPUs (AMD EPYC, Intel Xeon).", "r²SCAN optical spectrum in VASP, 4 runs (100 atoms): 486 to 1,096 s each on 16 vCPUs (AMD EPYC, Intel Xeon).", "r²SCAN response to a field in VASP, 2 runs (100 atoms): 4,077 to 4,292 s each on 16 vCPUs (AMD EPYC).", "r²SCAN+rVV10 force constants in VASP, 2 runs (100 atoms): 515 to 1,008 s each on 16 vCPUs (AMD EPYC, Intel Xeon)."]}